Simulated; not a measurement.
{"formula": "Sr3GeSe4", "space_group": "Pmm2", "property": "piezoelectric response", "method": {"name": "r²SCAN+rVV10, from the Berry phases and stresses of strained cells, the Born charges and the vibrations at Γ, at 0 K, with the response to a field in r²SCAN", "program": "dft", "known_error": "In our tests of r²SCAN on three crystals like wurtzite, d₃₃ was 2 to 20% from the measured one, and a soft crystal's coefficients, or those whose electrons' and atoms' parts largely cancel, can be much further off."}, "notes": ["The coefficients are the independent ones of one domain, in Voigt's notation, with x along a and y in the plane of a and b. e is for a held strain, and d for a free crystal. Both change sign in the inverted crystal.", "The remaining notes are on the crystal's structure and ground state.", "The gap in r²SCAN+rVV10 is typically 20 to 30% too narrow, by our tests."], "caution": "Some of these results are doubtful; see the notes after them.", "structure": {"cell": {"a": 4.287, "b": 12.236, "c": 4.424}, "sites": [["Sr", "1a", 0, 0, 0], ["Sr", "2h", 0.5, 0.2553, 0.4967], ["Ge", "1b", 0, 0.5, 0.0299], ["Se", "1c", 0.5, 0, 0.4996], ["Se", "1d", 0.5, 0.5, 0.3894], ["Se", "2g", 0, 0.2581, 0.9977]], "relaxed_in": "r²SCAN+rVV10", "starting_structure": "a calculated one from the Open Quantum Materials Database"}, "values": {"largest_longitudinal_e_C_per_m2": 0.81, "largest_longitudinal_d_pC_per_N": null, "largest_shear_d_pC_per_N": null, "size_of_hydrostatic_d_pC_per_N": 1.3, "largest_longitudinal_g_mV_m_per_N": 41.7, "largest_thickness_coupling_k2_percent": 2.2, "largest_shear_thickness_coupling_k2_percent": 5.4, "largest_clamped_film_e31f_C_per_m2": null, "largest_harvesting_figure_GPa": null, "e_C_per_m2": {"e15": 1.02, "e24": 0.88, "e31": -0.05, "e32": 0.0, "e33": 0.2}, "d_pC_per_N": null, "elastic_constants_GPa": {"C11": 84.1, "C12": 15.8, "C13": 40.2, "C22": 109, "C23": 14.0, "C33": 78.8, "C44": 15.5, "C55": 43.7, "C66": 18.9}}, "ground_state": {"method": "r²SCAN+rVV10", "program": "dft", "energy_above_hull_meV_per_atom": 69, "magnetic_order": "none"}, "notes_on_the_results": {"notes": ["Strain coefficients, for a free crystal, as calculated but too unsure to count: d₁₅ = 23.3, d₂₄ = 56.4, d₃₁ = −2.4, d₃₂ = −0.1 and d₃₃ = 3.7 pC/N.", "The longitudinal e is largest in size along (x, y, z) = (0.79, 0.00, 0.61), at +0.81 C/m². Of that, −0.31 comes from the electrons with the atoms held, and +1.12 from the atoms' shifts.", "A plate's most nearly longitudinal thickness vibration has a coupling k² of up to 2.2%, with the plate's normal along (x, y, z) = (0.73, 0.00, 0.69). Along it, the static permittivity with the cell held is 29.7, and the stiffness against stretching is 105 GPa. A shear thickness vibration's k² is up to 5.4%, with the normal along a. Its motion is along (x, y, z) = (0.00, 0.00, 1.00), with an e of 1.02 C/m² in size and a stiffness at zero field of 43.7 GPa. The static permittivity along that normal is 47.0.", "A clamped film's transverse coefficient e₃₁,f is too unsure to count as a result, since a small error in the forces would change it by more than a quarter.", "The strain coefficients d are too unsure to count one by one, since together they would change by more than a quarter with C₁₁, C₂₂, … C₆₆ each 1 GPa stiffer and the vibrations stiffer by their likely error. Most of that change comes from the vibrations, the lowest of which is at 30 cm⁻¹. So stiffened, the largest longitudinal d would be 14.9 pC/N and the largest shear coefficient would be 36.5 pC/N. A plate's largest voltage coefficient g is less sensitive, and is 41.7 mV m/N in size, with the field along (x, y, z) = (0.00, 0.29, 0.96). The hydrostatic coefficient, which is the polarisation that an equal pressure on all sides gives, is less sensitive, and is 1.3 pC/N in size. For a field along the polar axis, in whichever sense gives the larger result, the least of the three principal strain coefficients is −2.4 pC/N.", "Those oversensitive figures came out as follows: e₃₁,f 1.05 C/m², e₃₁,f²/ε 2.4 GPa, the largest longitudinal d 22.4 pC/N and the largest shear coefficient 56.4 pC/N.", "The remaining notes are on the crystal's structure and ground state.", "The crystal's relaxation began in space group Pm with 8 atoms in the primitive cell, and ended within 0.03 Å of the higher symmetry of space group Pmm2.", "Another structure of this formula, one from Alexandria in space group Pmn2_1, lies 19 meV per atom below the crystal."]}, "run_times": {"this_property": ["r²SCAN+rVV10 finite-difference Γ-point phonons with their ground state (8 atoms, 100 k-points): 4.5 min on 16 vCPUs (Intel Xeon).", "r²SCAN DFPT permittivity and Born charges with their ground state (8 atoms, 100 k-points, 528-point k-mesh for the density and further k-points of its own for the field's response): 3.0 min on 16 vCPUs (Intel Xeon).", "r²SCAN+rVV10 single point with Berry-phase polarisation, 5 runs (8 atoms, 192 k-points): 62 to 63 s each on 4 vCPUs (Intel Xeon), summing to 5.2 min.", "r²SCAN+rVV10 single point with Berry-phase polarisation, 4 runs (8 atoms, 192 k-points): 21 to 29 s each on 16 vCPUs (Intel Xeon), summing to 97 s.", "Together these used 2.8 vCPU-hours."]}}